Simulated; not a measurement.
{"formula": "ScHf2TiN4", "space_group": "P2/m", "property": "magnetic moments under pressure", "method": {"name": "r²SCAN, from cells of slightly less and more volume with the shape and atoms relaxed, at 0 K", "program": "dft", "known_error": "In our tests of r²SCAN on three strongly magnetic metals, the net moment's fall with pressure was within 12% of the measured one in two of them, but three times too small in YFe₂, and in 29 crystals whose d ln m/d ln V was 1 or more, another meta-GGA found no magnetic order in half, and typically differed by a factor of two in the rest."}, "notes": ["The values leave out spin–orbit coupling."], "caution": "The crystal's structure or ground state is in some doubt; see the notes after the results.", "values": {"log_moment_slope_with_log_volume": null, "hydrostatic_bulk_modulus_GPa": 235}, "structure": {"cell": {"a": 5.435, "b": 3.156, "c": 5.468, "beta": 109.52}, "sites": [["Sc", "1a", 0, 0, 0], ["Hf", "1e", 0.5, 0.5, 0], ["Hf", "1g", 0.5, 0, 0.5], ["Ti", "1f", 0, 0.5, 0.5], ["N", "2m", 0.248, 0, 0.7469], ["N", "2n", 0.2511, 0.5, 0.2529]], "relaxed_in": "r²SCAN", "starting_structure": "a calculated one from the Alexandria database"}, "ground_state": {"method": "r²SCAN", "program": "dft", "energy_above_hull_meV_per_atom": 33, "magnetic_order": "antiferromagnetic", "kind_of_order_is_decided_in_this_method": false}, "notes_on_the_results": {"notes": ["With 2% less and more volume (steps of 0.02 in ln V), and the shape and atoms relaxed, in the same magnetic order, the pressure changes by +5.00 and −4.38 GPa, which is a bulk modulus of 235 GPa. Each 1% of volume changes a by 0.35%, b by 0.32% and c by 0.33%, and the angles too.", "The moments are lost when squeezed, so no slope is given. From the squeezed cell to the stretched one, the integral of the spin density's size is 0.000, 0.060 and 0.098 μB per atom.", "The remaining notes are on the crystal's structure and ground state.", "The magnetic order is undecided, since the lowest states are too close to rank with confidence. Only some starts reach its moments, and DFT often gives such a metal moments that the real one lacks, so this one's may not be real."]}, "run_times": {"this_property": ["r²SCAN relaxation in a fixed cell, 11 runs (16 atoms, 480 k-points, spin-polarised): from 37 s (1 step) to 2.2 min (3 steps) on 16 vCPUs (AMD EPYC), summing to 18 min."]}}